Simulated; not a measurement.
{"formula": "FeRhI6", "space_group": "P-31m", "property": "refractive index and optical absorption", "method": {"name": "r²SCAN+U+rVV10 by independent particles, moved to HSE06's gap, without excitons, local fields, phonons or spin–orbit coupling", "program": "dft", "known_error": "We have no test on magnets, and in our tests on 54 other crystals with direct gaps over 1.2 eV, it missed the refractive index measured below the gap by 3% on average."}, "notes": ["In a magnet one shift for all transitions is crude, and those within an ion's own shell, which colour many such crystals, are missing. Local fields would lower the index and the absorption most for light polarised perpendicular to its chains. If p, d or f levels of I form a band edge, spin–orbit coupling mixes them, which can brighten a weak or forbidden transition, though not one that parity forbids.", "Spin–orbit coupling, which is left out, narrows the band gap by an estimated 0.19 eV, and may move the onsets by as much.", "The onsets share the error of HSE06's gap. In our tests on 44 magnetic insulators of 3d metals, HSE06 missed the measured gap, mostly an edge of absorption, by 0.7 eV on average, and was usually too wide.", "The remaining notes are on the crystal's structure and ground state.", "In our tests on five chlorides and bromides, the gap in r²SCAN with a U was up to 1.5 eV too narrow.", "With spin–orbit coupling a gap in r²SCAN+U+rVV10 is usually too narrow, so it needn't be nearer the real one than the gap without.", "r²SCAN+U+rVV10 can choose the wrong magnetic order, or give one to a crystal that really has none."], "caution": "The crystal's structure or ground state is in some doubt; see the notes after the results.", "values": {"refractive_index_at_long_wavelengths": 2.73, "electronic_permittivity": 7.48, "refractive_index_at_589_nm": 2.67, "refractive_index_at_589_nm_by_polarisation": {"across c": 2.61, "along c": 2.78}, "birefringence_at_long_wavelengths": 0.192, "birefringence_at_589_nm": 0.178, "abbe_number": null, "onset_of_direct_absorption_at_1_per_μm_eV": 1.75, "onset_above_band_gap_eV": 0.18, "onset_of_direct_absorption_at_10_per_μm_eV": 1.85, "direct_absorption_at_589_nm_per_μm": 27, "efficiency_of_an_ideal_solar_cell_0.5_μm_thick_by_direct_absorption_percent": 24.8}, "structure": {"cell": {"a": 6.969, "c": 6.61}, "sites": [["Fe", "1a", 0, 0, 0], ["Rh", "1b", 0, 0, 0.5], ["I", "6k", 0.3111, 0, 0.2599]], "relaxed_in": "r²SCAN+U+rVV10 (U = 2.5 eV on Fe)", "starting_structure": "a calculated one from the Alexandria database"}, "ground_state": {"method": "r²SCAN+U+rVV10", "program": "dft", "energy_above_hull_meV_per_atom": 70, "magnetic_order": "antiferromagnetic"}, "notes_on_the_results": {"notes": ["Every transition is moved up by 0.67 eV, which makes the least direct gap 1.70 eV, as in HSE06. The band gap in HSE06 is 1.58 eV, and without phonons nothing is absorbed between the two.", "The transition across r²SCAN+U+rVV10's least direct gap is forbidden or nearly so: its Kane energy 2|p|²/m is under 0.01 eV. The first transition at that point whose mean Kane energy is 1 eV or more lies 1.49 eV higher.", "The polarisations' onsets lie close together: their spread, from where one reaches 1 per μm to where all do, is 0.01 eV.", "Up to 9 eV, the mean ε₂, smoothed by 0.1 eV, has peaks of 7.8 at 2.0 eV, 8.2 at 3.2 eV, 4.5 at 4.3 eV and 4.4 at 5.0 eV.", "Light of 589 nm lies above the direct gap, so the index there is the real part of a complex one, which we haven't tested and which can change fast with the wavelength. The mean index doesn't rise from 656 nm to 486, where it is 3.81 and 2.95, so it has no Abbe number.", "Sunlight (AM1.5G) offers 26.3 mA/cm² above the band gap of 1.58 eV, of which a film 500 nm thick on a mirror, with no reflection at its front, absorbs 21.2 by direct transitions. With only the radiative loss of a perfect absorber with that gap, a film's efficiency would be 24.8%.", "The remaining notes are on the crystal's structure and ground state.", "The crystal's relaxation began in space group C2/m with 8 atoms in the primitive cell, and ended within 0.03 Å of the higher symmetry of space group P-31m.", "The ground state's band edges weren't searched for again with spin–orbit coupling, so its gap with that may be too wide."]}, "run_times": {"this_property": ["HSE06 single point with band energies (16 atoms, 18 k-points, bands at 5 k-points, spin-polarised): 2.1 min on 32 vCPUs (Intel Xeon).", "r²SCAN+U+rVV10 single point with independent-particle optics (16 atoms, 80 k-points, 40-point k-mesh for the optics, 250 bands, k·p interpolation between the k-points, spin-polarised): 4.0 min on 16 vCPUs (Intel Xeon).", "r²SCAN+U+rVV10 single point with independent-particle optics (16 atoms, 80 k-points, 1 k-point for the optics, 47 empty bands, spin-polarised): 1.9 min on 16 vCPUs (Intel Xeon).", "Together these used 2.7 vCPU-hours."]}}